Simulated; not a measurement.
{"fragment": "F", "formula": "F", "covered_by": "F*, 9 in the cell, or 5.7 a nm²", "face": "IrSi(011)", "about": "Part of a network of reactions for the thermal atomic layer deposition of IrSi on itself. The slab was cut from the crystal at rev-vdW-DF2's lattice (a = 5.556, b = 3.295, c = 6.265 Å), and is 7.4 Å thick, with its lowest 50% of atoms held and Si outermost. In rev-vdW-DF2 it had the lowest surface energy, by only 1 to 3%, of 38 endings of 9 low-index faces that aren't polar, each in its smallest cell, at chemical potentials midway between those of the film's equilibria with its two neighbouring solids. In rev-vdW-DF2's tests of this slab with Cl, CO and an adatom, a finer k-mesh than the energies' moved an energy of adsorption by up to 0.03 eV (1.6%), and more held layers by 0.07 eV (4.1%), where the percentages are of those energies' mean size.", "method": "Plane-wave PAW DFT in our DFT code. rev-vdW-DF2 made the structures and vibrations, from starts that learned potentials proposed, and r²SCAN+rVV10, optB88-vdW and RPBE are single points on those structures. optB88-vdW is close kin to rev-vdW-DF2, so their agreement shows little. RPBE has no dispersion, so it binds large fragments too weakly, to the slab and to each other. A star marks what is adsorbed. Energies are electronic, with no zero-point energy unless they say so. PET-MAD ran with D3 dispersion. The slab is Ir48Si48, with its lowest 48 atoms held, in a cell of 1.57 nm² by 22.5 Å, with a dipole correction. Its k-mesh is 2×2 shifted for structures and 2×2 shifted for energies, which are extrapolated from a Gaussian smearing of 0.2 eV. Each energy had a search for lower electronic states. rev-vdW-DF2's also tested for a magnet, and the other methods have spin only where it found one. In a bond or a structure the slab's atoms are marked (s) and the layer's (l), and z is from the slab's highest atom under the layer alone. Atoms count as bonded within 1.22 times the sum of their covalent radii plus 0.1 Å, and hollows of different stacking aren't told apart. Wavenumbers are with the slab held still, so by the reduced mass the stretch of a bond to one of its atoms is too low, by up to about half where that atom is much the lighter. The layer is held still too, so the stretch of a heavy atom's bond to one of its light atoms can be several times too low. The layer's copies are spectators, and whatever the equation names is added to them. Every structure has that same count, which stay whole on the slab but are arranged anew, and its energy is taken against the layer alone, as its own search arranged it, which needn't be the lowest way. What is added can squeeze the spectators into the rest of a small cell, which can cost more than on a wide face at this coverage. Only a metal atom that is added, bare or in a complex, may bond to spectators, and not if one of its ligands is their like. Any other bond to one counts as another species, and so as another step. Whether such a layer would form, or last at a process's temperature, isn't tested here.", "the_layer_alone_in_rev-vdW-DF2": {"copies_by_their_bonds": {"F to 1 Si": 9}, "it_rebuilds_the_face": "It moves atoms of the slab by up to about 1.0 Å."}, "known_errors": ["Against 9 binding energies of H, O and small molecules on Ru, Rh and Ir, derived from measurements, the mean absolute error was 0.33 eV (29% of the mean size) in rev-vdW-DF2, 0.49 (43%) in r²SCAN+rVV10, 0.33 (29%) in optB88-vdW and 0.29 (25%) in RPBE. In rev-vdW-DF2, all of them were too strong. RPBE's error is mostly that of NH₃ and two alkanes, which it binds too weakly or not at all. In rev-vdW-DF2, 7 differences between them of over 0.2 eV (0.61 on average) were 25% off, and 100% had the right sign. So rev-vdW-DF2 missed our pass mark (0.2 eV and 25%, with differences under 50% off and 85% right in sign). Trends between faces are barely tested. No measured case had a halogen, a precursor or a large ligand, or was on Mo or a compound.", "That check is of clean faces. Among spectators only two values were checked, water's binding among O on Ru and CO's barrier to burning among O on Rh (with 0.44 of a layer, against the measured 0.5), and the mean absolute error was 0.18 eV (20% of the mean size) in rev-vdW-DF2, 0.33 (37%) in r²SCAN+rVV10, 0.18 (21%) in optB88-vdW and 0.27 (30%) in RPBE. These are too few for a pass.", "A lower arrangement may exist. A fragment that is no step's reactant has seldom had such a start.", "Of 161 random states and tops on covered faces, a search twice as long from another seed found one lower by over 0.1 eV for 29 (18%), by 1.12 eV at most, and only a higher one for 25. It found one for 1 of the 2 that had none.", "In 14 random cases with no spin in the narrower cells, VASP's r²SCAN+rVV10 gave the saddles' heights over their two ends within 0.008 eV of this program's on average (1.0% of their mean size), and 0.04 eV at worst."], "search": "The learned potential PET-MAD relaxed 56 starts, and then 32 changes to the lowest. Some were set aside, as one of the slab's atoms left its site (1 start). Another learned potential relaxed the lowest again. DFT relaxed 4 of the proposed structures.", "reaction": "F(g) → F*", "its_energy_eV": {"covered": {"rev-vdW-DF2": -4.28, "r²SCAN+rVV10": -4.1, "optB88-vdW": -4.46, "RPBE": -3.82, "range": "0.64 eV, 15% of their mean size (0.36 eV without RPBE)", "signs": "agree"}, "clean": {"rev-vdW-DF2": -5.52, "r²SCAN+rVV10": -5.49, "optB88-vdW": -5.48, "RPBE": -5.1}}, "rise_from_the_clean_face_eV": {"rev-vdW-DF2": 1.24, "r²SCAN+rVV10": 1.39, "optB88-vdW": 1.02, "RPBE": 1.28, "range": "0.37 eV, 30% of their mean size (0.37 eV without RPBE)", "signs": "agree"}, "in_rev-vdW-DF2": {"bonded": "F to 1 Si", "bonded_on_the_clean_face": "F to 1 Si", "bonds_to_the_slab_Å": {"F1–Si(s)": [1.61]}, "bader_charge_e": -0.83, "work_function_eV": {"the_layer_alone": 6.74, "with_it": 6.84}, "to_the_nearest_spectators_Å": ["F1–F(l) 2.78", "F1–F(l) 2.80", "F1–F(l) 4.08"], "structure_Å": "F1 0.00 0.00 1.18; Si(s) -0.04 0.01 -0.43; F(l) 2.41 -1.38 1.06; F(l) -2.36 1.50 1.23; F(l) 0.14 -4.07 1.15"}, "doubts": ["Some of these results are doubtful; see the notes after them."], "notes_on_the_results": {"doubts": ["F*, with the layer, moves an atom of the slab by about 1.78 Å, so it doesn't simply lie on the face as that was cut.", "In rev-vdW-DF2 3 of 4 starts of F* didn't stay as they were. The lowest of those moved an atom of the surface by 2.0 Å, 0.08 eV below the given state, which may be short-lived."]}, "run_times": ["a search for a fragment's layers with the learned potential PET-MAD (120 atoms): 2,787 s on 16 vCPUs (AMD EPYC).", "anneals by molecular dynamics, and relaxations with a learned potential, and not DFT, 2 runs (105 to 106 atoms): 103 to 108 s each on one shared H100.", "relaxations with a learned potential, and not DFT, 3 runs (105 to 106 atoms): 1 to 2 s each on one shared H100.", "rev-vdW-DF2 relaxation of a slab in our DFT code, 13 runs (105 to 106 atoms): 33 to 359 s each on 16 vCPUs (AMD EPYC, Intel Xeon).", "rev-vdW-DF2 single point on a slab in our DFT code, with a search for lower electronic states, 3 runs (105 to 106 atoms): 42 to 375 s each on 16 vCPUs (AMD EPYC).", "a search for a fragment's poses with the learned potential PET-MAD (97 atoms): 74 s on 16 vCPUs (AMD EPYC).", "a search for a fragment's poses among spectators with the learned potential PET-MAD (106 atoms): 335 s on 16 vCPUs (AMD EPYC).", "r²SCAN+rVV10 single point on a slab in our DFT code, with a search for lower electronic states, 2 runs (105 to 106 atoms): 196 to 220 s each on 16 vCPUs (AMD EPYC).", "optB88-vdW single point on a slab in our DFT code, with a search for lower electronic states, 2 runs (105 to 106 atoms): 42 to 52 s each on 16 vCPUs (AMD EPYC).", "RPBE single point on a slab in our DFT code, with a search for lower electronic states, 2 runs (105 to 106 atoms): 39 to 41 s each on 16 vCPUs (AMD EPYC).", "rev-vdW-DF2 force constants of an adsorbate by finite differences in our DFT code (106 atoms): 170 s on 16 vCPUs (AMD EPYC)."]}